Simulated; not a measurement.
{"formula": "C11H11IN4O", "space_group": "P-1", "property": "effective masses", "method": {"name": "r²SCAN+rVV10 without spin–orbit coupling or phonons, as the bare bands' conductivity masses, averaged over each edge's carriers at 300 K", "program": "The DFT code and BoltzTraP2 26.3.1"}, "notes": ["A carrier's mass is the harmonic mean over directions.", "The distance to the next band is the least at one k-point, among the states within 0.1 eV of the edge.", "A density-of-states mass gives the effective density of states at 300 K, and can lie under the conductivity mass where a band isn't parabolic.", "Spin–orbit coupling on its heavy atoms can change the masses markedly.", "Values are capped at 50 mₑ. A heavier mass is only rough, and the interpolation's noise can make it far too light.", "Coordinates of k are in the reciprocal axes of the conventional cell.", "The remaining notes are on the crystal's structure and ground state.", "With spin–orbit coupling a gap in r²SCAN+rVV10 is usually too narrow, so it needn't be nearer the real one than the gap without."], "caution": "The crystal's structure or ground state is in some doubt; see the notes after the results.", "values": {"electron_mass_mₑ": 9.6, "electron_masses_by_direction_mₑ": {"at 18° from the normal to the ab plane": 5.4, "at 18° from the normal to the bc plane": 15, "at 22° from the normal to the ac plane": 17}, "electron_density_of_states_mass_mₑ": 7.2, "effective_density_of_conduction_states_at_300_K_per_cm3": 4.8e+20, "conduction_bottom_at": "Γ", "distance_to_the_next_conduction_band_eV": 0.01, "hole_mass_mₑ": "over 50", "hole_masses_by_direction_mₑ": {"at 21° from b": "over 50", "at 15° from c": "over 50", "at 13° from the normal to the bc plane": "over 50"}, "hole_density_of_states_mass_mₑ": 20, "effective_density_of_valence_states_at_300_K_per_cm3": 2.2e+21, "valence_top_at": "zone-boundary point k = (0.5, −0.5, 0)", "distance_to_the_next_valence_band_eV": 0.14}, "structure": {"cell": {"a": 7.292, "b": 8.341, "c": 10.163, "alpha": 98.25, "beta": 103.33, "gamma": 99.79}, "sites": [["C", "2i", 0.0854, 0.4108, 0.2039], ["C", "2i", 0.0947, 0.2214, 0.0056], ["C", "2i", 0.0966, 0.7741, 0.0585], ["C", "2i", 0.1054, 0.5849, 0.8591], ["C", "2i", 0.1691, 0.9307, 0.7204], ["C", "2i", 0.186, 0.3156, 0.1365], ["C", "2i", 0.1821, 0.872, 0.1932], ["C", "2i", 0.1971, 0.1176, 0.9354], ["C", "2i", 0.1824, 0.7463, 0.5367], ["C", "2i", 0.1964, 0.6757, 0.9901], ["C", "2i", 0.3826, 0.8015, 0.6386], ["H", "2i", 0.0692, 0.1483, 0.4482], ["H", "2i", 0.1579, 0.4834, 0.3057], ["H", "2i", 0.1166, 0.6182, 0.537], ["H", "2i", 0.1826, 0.5092, 0.8049], ["H", "2i", 0.1853, 0.7593, 0.4323], ["H", "2i", 0.3348, 0.3152, 0.1831], ["H", "2i", 0.3282, 0.8678, 0.2472], ["H", "2i", 0.3436, 0.6725, 0.0407], ["H", "2i", 0.4421, 0.6952, 0.664], ["H", "2i", 0.4332, 0.9415, 0.8519], ["H", "2i", 0.4837, 0.8816, 0.5993], ["O", "2i", 0.3616, 0.1021, 0.9842], ["N", "2i", 0.0744, 0.8596, 0.5926], ["N", "2i", 0.0896, 0.0292, 0.8034], ["N", "2i", 0.0969, 0.9651, 0.2606], ["N", "2i", 0.3407, 0.8953, 0.7577], ["I", "2i", 0.3782, 0.3181, 0.642]], "relaxed_in": "r²SCAN+rVV10", "starting_structure": "a measured one from the Crystallography Open Database"}, "ground_state": {"method": "r²SCAN+rVV10", "program": "dft", "energy_above_hull_meV_per_atom": 220, "magnetic_order": "none"}, "notes_on_the_results": {"notes": ["Holes, whose edge lies at the zone-boundary point k = (0.5, −0.5, 0): 160 mₑ at 21° from b, 230 at 15° from c and 620 at 13° from the normal to the bc plane, with a harmonic mean of 250. Their density-of-states mass, with all bands and valleys, is 19.6 mₑ. At the edge's own wavevector, the next band lies 0.20 eV lower. Among the states within 0.1 eV of the edge, that vertical distance falls to about 0.14 eV.", "The remaining notes are on the crystal's structure and ground state.", "Its volume ends 5% smaller than in the measured structure from which it began. The calculation leaves out thermal and zero-point expansion.", "In our tests on crystals of molecules, so narrow a gap in r²SCAN+rVV10 was typically 25 to 40% narrower than HSE06's, which may itself be too narrow."], "on_the_method": {"known_error": "We have no test on crystals of molecules or on bands as narrow as its electrons' and holes', whose masses depend strongly on the functional, and whose real carriers often hop as small polarons."}}, "run_times": {"this_property": ["r²SCAN+rVV10 single point with band energies, 5 runs (56 atoms, 24 k-points): from 9 s (bands at 7 k-points) to 99 s (bands at 320 k-points) on 16 vCPUs, summing to 3.7 min.", "BoltzTraP2, band interpolation and Boltzmann transport (56 atoms, 9 bands, 282 irreducible k-points): 4 s on 4 vCPUs (Intel Xeon).", "Together these used 60 vCPU-minutes."]}}